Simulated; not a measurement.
{"series": "SiHOCH(CH2N(CH3)2)(CH3)*, on the clean faces of conductors", "what_changes": "the face", "about": "These values are gathered from the members' own records, and the series may have further members that aren't given here. A pair of members is compared in the methods that have both. The methods disagree on it if two put it in opposite orders, each by more than any stated margin, and it's otherwise too close to tell if one is within that margin. Signs are counted likewise. A percentage is null where the mean size is within the margin. Agreement between methods doesn't show that they're right.", "quantities": [{"quantity": "the energy of 5 CH4(g) + NH3(g) + H2O(g) + SiH4(g) → SiHOCH(CH2N(CH3)2)(CH3)* + 8 H2(g), in eV", "methods_and_checks": ["Plane-wave PAW DFT. rev-vdW-DF2 made the structures and vibrations, from starts that learned potentials proposed, and r²SCAN+rVV10, optB88-vdW and RPBE are single points on those structures. optB88-vdW is close kin to rev-vdW-DF2, so their agreement shows little, and RPBE has no dispersion, so it binds large fragments too weakly. A star marks what is adsorbed. Each fragment is alone in its cell on a clean face, where a film that grows is crowded and rough. Energies are electronic, with no zero-point energy unless they say so. Against 9 binding energies of H, O and small molecules on Ru, Rh and Ir, derived from measurements, the mean absolute error was 0.33 eV (29% of the mean size) in rev-vdW-DF2, 0.49 (43%) in r²SCAN+rVV10, 0.33 (29%) in optB88-vdW and 0.29 (25%) in RPBE. In rev-vdW-DF2, all of them were too strong. RPBE's error is mostly that of NH₃ and two alkanes, which it binds too weakly or not at all. In rev-vdW-DF2, 7 differences between them of over 0.2 eV (0.61 on average) were 25% off, and 100% had the right sign. So rev-vdW-DF2 missed our pass mark (0.2 eV and 25%, with differences under 50% off and 85% right in sign). Trends between faces are barely tested. No measured case had a halogen, a precursor or a large ligand, or was on Mo or a compound."], "members": [{"member": "Cu(111)", "rev-vdW-DF2": 2.86, "r²SCAN+rVV10": 3.07, "optB88-vdW": 2.72, "RPBE": 5.74}, {"member": "Ni(111)", "rev-vdW-DF2": 1.66, "r²SCAN+rVV10": 1.98, "optB88-vdW": 1.6, "RPBE": 4.72}, {"member": "NiSi(010)", "rev-vdW-DF2": 1.93, "r²SCAN+rVV10": 2.11, "optB88-vdW": 1.85, "RPBE": 4.92}, {"member": "NiSi(111)", "note": "It moves an atom of the slab by 1.09 Å, so it doesn't simply lie on the face as that was cut.", "rev-vdW-DF2": 2.35, "r²SCAN+rVV10": 2.56, "optB88-vdW": 2.36, "RPBE": 5.37}, {"member": "NiSi₂(111)", "rev-vdW-DF2": 2.9, "r²SCAN+rVV10": 3.29, "optB88-vdW": 2.82, "RPBE": 5.64}, {"member": "δ-Ni₂Si(100)", "rev-vdW-DF2": 1.53, "r²SCAN+rVV10": 1.86, "optB88-vdW": 1.44, "RPBE": 4.4}], "agreement": {"margin": 0.05, "all methods but RPBE": {"on_each_member's_sign": {"agree": 6, "disagree": 0}, "on_each_pair's_order": {"agree": 14, "disagree": 0, "too_close_to_tell": 1}}, "all methods": {"on_each_member's_sign": {"agree": 6, "disagree": 0}, "on_each_pair's_order": {"agree": 14, "disagree": 1}}, "r²SCAN+rVV10 against rev-vdW-DF2": {"on_each_member's_sign": {"agree": 6, "disagree": 0}, "on_each_pair's_order": {"agree": 14, "disagree": 0, "too_close_to_tell": 1}, "mean_difference": 0.273, "mean_absolute_difference_as_percent_of_the_mean_size": 12.4, "mean_absolute_difference_in_changes_between_members_as_percent_of_their_mean_size": 14.0}, "optB88-vdW against rev-vdW-DF2": {"on_each_member's_sign": {"agree": 6, "disagree": 0}, "on_each_pair's_order": {"agree": 14, "disagree": 0, "too_close_to_tell": 1}, "mean_difference": -0.0733, "mean_absolute_difference_as_percent_of_the_mean_size": 3.5, "mean_absolute_difference_in_changes_between_members_as_percent_of_their_mean_size": 7.7}, "RPBE against rev-vdW-DF2": {"on_each_member's_sign": {"agree": 6, "disagree": 0}, "on_each_pair's_order": {"agree": 14, "disagree": 0, "too_close_to_tell": 1}, "mean_difference": 2.93, "mean_absolute_difference_as_percent_of_the_mean_size": 132.7, "mean_absolute_difference_in_changes_between_members_as_percent_of_their_mean_size": 19.9}}}]}